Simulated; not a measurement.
{"formula": "Mo3Al2C", "space_group": "P4_132", "property": "phonon-limited electrical resistivity", "method": {"name": "An attempt at harmonic phonons and their coupling to the electrons by linear response in r²SCAN, without spin–orbit coupling", "program": "dft", "known_error": "In our tests, several metals that have been made had an imaginary phonon in PBEsol, and of the 48 that didn't, three had one in r²SCAN."}, "structure": {"cell": {"a": 6.853}, "sites": [["Mo", "12d", 0.125, 0.2015, 0.4515], ["Al", "8c", 0.0668, 0.0668, 0.0668], ["C", "4a", 0.375, 0.375, 0.375]], "relaxed_in": "r²SCAN", "starting_structure": "a calculated one from the Materials Project"}, "values": {"resistivity_300K_microohm_cm": null}, "ground_state": {"method": "r²SCAN", "program": "dft", "energy_above_hull_meV_per_atom": 61, "magnetic_order": "none"}, "notes_on_the_results": {"notes": ["No value is given. In r²SCAN it has an imaginary harmonic phonon, of 7.2i meV at Γ. The crystal may distort, or be held by its atoms' own motion, or the functional may be wrong. Over the three modes of that frequency, Mo has 60% of the atoms' mean square displacement and C 38%. Of the mean square motion between Mo and its nearest neighbours (C), 9% is along the bonds and the rest across them. The run stops at the first phonon past about 2.5i meV, so any that it hadn't reached may be more strongly imaginary."]}, "run_times": {"this_property": ["r²SCAN single point, 2 runs (24 atoms): 10 s (32 k-points) and 24 s (250 k-points) on 4 vCPUs (AMD EPYC).", "r²SCAN relaxation (24 atoms, 128 k-points, 3 steps): 11 s on 16 vCPUs (AMD EPYC).", "r²SCAN DFPT electron–phonon coupling with its ground state, Boltzmann resistivity and Eliashberg equations, stopped early after an imaginary phonon (24 atoms, 108 k-points, 4-point q-mesh): 4.8 min on 60 vCPUs (Intel Xeon).", "Together these used 4.9 vCPU-hours."]}}